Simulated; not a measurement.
{"formula": "NaLa2RhO6", "space_group": "P2_1/c", "property": "Bader charges", "method": {"name": "r²SCAN, with Bader's analysis of the density", "program": "our DFT code", "known_error": "In our tests on over 100 crystals, our DFT code's and VASP's mean charges of an element differed by 0.01 e in the median, and by about 0.3 e at most, in perchlorates, where our DFT code's match a calculation with all the electrons."}, "notes": ["Sites are numbered by element in the order of the structure's list, and are given only where an element's atoms differ by 0.05 e or more.", "A Bader charge is not an oxidation state: in a salt it's usually smaller, and in an alloy it also counts how the atoms share the space.", "Our own script averages the atoms' charges, and gives any maximum of the density on a bond between two like atoms of a non-metal or metalloid to those atoms.", "The remaining notes are on the crystal's structure and ground state.", "r²SCAN can choose the wrong magnetic order, or give one to a crystal that really has none."], "caution": "The crystal's structure or ground state is in some doubt; see the notes after the results.", "values": {"mean_charges_e": {"Na": 0.86, "La": 2.17, "Rh": 1.79, "O": -1.16}, "charges_of_unlike_sites_e": {"O1": -1.18, "O2": -1.13, "O3": -1.18}, "mean_basin_volumes_Å3": {"Na": 7.0, "La": 18.2, "Rh": 9.9, "O": 13.2}}, "structure": {"cell": {"a": 5.572, "b": 5.905, "c": 9.698, "beta": 123.93}, "sites": [["Na", "2a", 0, 0, 0], ["La", "4e", 0.2302, 0.0666, 0.7447], ["Rh", "2d", 0.5, 0, 0.5], ["O", "4e", 0.1573, 0.1758, 0.4504], ["O", "4e", 0.2803, 0.7243, 0.445], ["O", "4e", 0.3661, 0.038, 0.2646]], "relaxed_in": "r²SCAN", "starting_structure": "a calculated one from the Alexandria database"}, "ground_state": {"method": "r²SCAN", "program": "our DFT code", "energy_above_hull_meV_per_atom": 0, "magnetic_order": "ferromagnetic", "kind_of_order_is_decided_in_this_method": false}, "notes_on_the_results": {"notes": ["The remaining notes are on the crystal's structure and ground state.", "The magnetic order is undecided, since the lowest states are too close to rank with confidence.", "The gap depends on the order: in r²SCAN and on the same k-points, another state, with opposed spins and no net moment, has a gap of 0.31 eV.", "Without a U, the gap in r²SCAN of a compound with moments on an open d shell can be several times too narrow.", "The ground state leaves out spin–orbit coupling, which is strong on Rh, and can change or remove the moments, and with them the order and any gap."]}, "run_times": {"this_property": ["Our DFT code, r²SCAN single point with Bader charges (20 atoms, 360 k-points, spin-polarised): 80 s on 16 vCPUs (AMD EPYC)."]}}